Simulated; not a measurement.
{"formula": "LaCrO3", "space_group": "Pnma", "property": "effective masses", "method": {"name": "r²SCAN+U without spin–orbit coupling or phonons, as the bare bands' conductivity masses, averaged over each edge's carriers at 300 K", "program": "The DFT code and BoltzTraP2 26.3.1"}, "notes": ["A carrier's mass is the harmonic mean over directions.", "The distance to the next band is the least at one k-point, among the states within 0.1 eV of the edge.", "The moments are held in their order, which a real crystal may have lost at 300 K. Another order, even of nearly the same energy, can halve or double a heavy mass.", "These masses can depend strongly on the U, and with the same U two codes differed by a quarter in one of our tests. Real carriers in such a crystal may hop as small polarons, which are left out.", "Coordinates of k are in the reciprocal axes of the conventional cell.", "The remaining notes are on the crystal's structure and ground state.", "In our tests on oxides, the gap in r²SCAN with a U missed measured ones by 0.5 eV on average, and was about as often too wide as too narrow.", "r²SCAN+U can choose the wrong magnetic order, or give one to a crystal that really has none."], "caution": "Some of these results are doubtful; see the notes after them.", "values": {"electron_mass_mₑ": 1.1, "electron_masses_by_direction_mₑ": {"along b": 0.74, "along c": 1.3, "along a": 1.4}, "electron_density_of_states_mass_mₑ": 3.5, "effective_density_of_conduction_states_at_300_K_per_cm3": 1.7e+20, "conduction_bottom_at": "Γ", "distance_to_the_next_conduction_band_of_its_spin_eV": 0.0, "hole_mass_mₑ": 4.9, "hole_masses_by_direction_mₑ": {"along a": 3.9, "along c": 5.5, "along b": 5.6}, "hole_density_of_states_mass_mₑ": 9.3, "effective_density_of_valence_states_at_300_K_per_cm3": 7.1e+20, "valence_top_at": "zone-boundary point k = (0.5, 0, 0.5)", "distance_to_the_next_valence_band_of_its_spin_eV": 0.0}, "structure": {"cell": {"a": 5.498, "b": 7.775, "c": 5.518}, "sites": [["La", "4c", 0.024, 0.25, 0.4949], ["Cr", "4a", 0, 0, 0], ["O", "4c", 0.4903, 0.25, 0.5688], ["O", "8d", 0.2222, 0.5367, 0.7225]], "relaxed_in": "r²SCAN+U (U = 1 eV on Cr)", "starting_structure": "a measured one from the Crystallography Open Database"}, "ground_state": {"method": "r²SCAN+U", "program": "dft", "energy_above_hull_meV_per_atom": 0, "magnetic_order": "antiferromagnetic"}, "notes_on_the_results": {"notes": ["Two bands of one spin meet at the valence top."], "on_the_method": {"known_error": "We have no test on magnets or on bands as narrow as its holes', whose masses depend strongly on the functional and the U, and whose real carriers often hop as small polarons."}}, "run_times": {"this_property": ["r²SCAN+U single point with band energies, 7 runs (20 atoms, 150 k-points, spin-polarised): from 25 s (bands at 67 k-points) to 2.1 min (bands at 320 k-points) on 16 vCPUs, summing to 7.2 min.", "BoltzTraP2, band interpolation and Boltzmann transport (20 atoms, 18 bands, 739 irreducible k-points): 35 s on 4 vCPUs (Intel Xeon).", "Together these used 2.0 vCPU-hours."]}}